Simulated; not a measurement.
{"step": "AlBr* → Al* + Br*", "face": "Mo(111)", "about": "Part of a network of reactions for the thermal atomic layer deposition of Mo on itself. The slab was cut from the crystal at rev-vdW-DF2's lattice (a = 3.149 Å), and is 9.7 Å thick, with its lowest 50% of atoms held. In rev-vdW-DF2 its surface energy is 8% above that of the lowest face that was tried, (110). In rev-vdW-DF2's tests of this slab with Cl, CO and an adatom, a finer k-mesh than the energies' moved an energy of adsorption by up to 0.03 eV (1.5%), a wider cell (where the site was the same) by 0.010 eV (0.6%), and more held layers by 0.06 eV (3.7%), where the percentages are of those energies' mean size.", "method": "Plane-wave PAW DFT in our DFT code. rev-vdW-DF2 made the structures and vibrations, from starts that learned potentials proposed, and r²SCAN+rVV10, optB88-vdW and RPBE are single points on those structures. optB88-vdW is close kin to rev-vdW-DF2, so their agreement shows little, and RPBE has no dispersion, so it binds large fragments too weakly. A star marks what is adsorbed. Each fragment is alone in its cell on a clean face, where a film that grows is crowded and rough. Energies are electronic, with no zero-point energy unless they say so. The slab is Mo84, with its lowest 42 atoms held, in a cell of 1.20 nm² by 25 Å, with a dipole correction. Its k-mesh is 2×2 shifted for structures and 3×3 shifted for energies, which are extrapolated from a Gaussian smearing of 0.2 eV. Each energy had a search for lower electronic states. rev-vdW-DF2's also tested for a magnet, and the other methods have spin only where it found one. Wavenumbers are with the slab held still, so by the reduced mass the stretch of a bond to one of its atoms is too low, by up to about half where that atom is much the lighter. Reactants and products are each at their lowest found, and apart, from runs that aren't among those timed here. Free molecules and solids were relaxed in rev-vdW-DF2 too, in cells and meshes of their own, and each method has one cutoff for them and the slab. Atoms count as bonded within 1.22 times the sum of their covalent radii plus 0.1 Å, and hollows of different stacking aren't told apart.", "search": "The learned potential PET-MAD began 18 scans and 40 guesses with the bonds half made, and refined the lowest, which it also tried at 24 other places. Another learned potential climbed from 32 copies of the lowest tops. DFT tried 2 of the lowest paths, and a lower one may exist. Moves between sites and conformers are taken to be faster than the step. One calculator jumped between all these structures, which is the likely cause of any warning on its trajectory's energy.", "known_errors": ["Against 15 barriers of small molecules on Ru, Rh, Ir and NiAl, derived from measurements (three are those of functionals that match molecular beams, one of them RPBE), the mean absolute error was 0.41 eV (46% of the mean size) in rev-vdW-DF2, 0.50 (55%) in r²SCAN+rVV10, 0.35 (39%) in optB88-vdW and 0.16 (18%) in RPBE. On average rev-vdW-DF2 put the 7 from the gas 0.56 eV (77%) too low, the 5 splittings on the surface 0.29 eV (31%) too low and the 3 recombinations 0.28 eV (22%) too high. In rev-vdW-DF2, 29 differences between them of over 0.2 eV (0.87 on average) were 58% off, and 86% had the right sign. So rev-vdW-DF2 missed our pass mark (0.2 eV and 25%, with differences under 50% off and 85% right in sign). RPBE met it. Trends between faces are barely tested. No measured case had a halogen, a precursor or a large ligand, or was on Mo or a silicide.", "In all 26 whole reactions that were checked against tabulated enthalpies (of metal halides, carbonyls and RuO₄), all four methods put the way from the gaseous precursor to the film too far uphill, by a mean 1.6 to 1.9 eV a molecule (47% to 57% of the mean size). Their spread doesn't show this error, and how it's shared among the steps is unknown.", "A random 162 steps were searched again on PET-MAD alone, about three times as hard and from another seed. In rev-vdW-DF2 its top was over 0.1 eV lower (about 14% of a typical barrier) in 24, and that much higher in 11. Only 10 of the lower ones were converged saddles that lead to the products, and those were at most 0.5 eV lower.", "As a test of the program alone, VASP made r²SCAN+rVV10 single points on the same structures for 1099 steps of smaller fragments without spin. Its barriers differed from our DFT code's by a mean 0.004 eV (0.6% of their mean size), and by at most 0.03."], "outcome": "The top is a saddle that was converged on DFT's forces, with a negative curvature along its mode. DFT relaxations from its two sides gave the structures before and after it. Those could stop at 0.05 eV/Å, so either may be a shelf and no true minimum.", "top_above_the_reactants_eV": {"rev-vdW-DF2": 0.07, "r²SCAN+rVV10": 0.11, "optB88-vdW": 0.06, "RPBE": 0.06, "range": "0.05 eV, of values near zero (0.05 eV without RPBE)"}, "top_above_the_free_molecule_eV": {"rev-vdW-DF2": -3.57, "r²SCAN+rVV10": -4.15, "optB88-vdW": -3.46, "RPBE": -3.08, "range": "1.07 eV, 30% of their mean size (0.69 eV without RPBE)", "signs": "agree"}, "reaction_energy_eV": {"rev-vdW-DF2": -0.5, "r²SCAN+rVV10": -0.61, "optB88-vdW": -0.49, "RPBE": -0.38, "range": "0.23 eV, 46% of their mean size (0.12 eV without RPBE)", "signs": "agree"}, "rates": {"about": "By transition-state theory, at kT/h over the highest in free energy of the top and the two sides, with no tunnelling, diffusion or count of equivalent paths. Where two fragments meet, a constant is per site, and is to be multiplied by both coverages. The adsorbate's atoms vibrate harmonically on a rigid slab, with imaginary modes and those under 50 cm⁻¹ raised to that, which understates the entropy of what is loosely bound.", "°C": [200, 300, 400], "forward": {"rev-vdW-DF2_zero_point_change_to_the_top_eV": 0.0, "rev-vdW-DF2_prefactor_over_the_top_at_300_°C_per_s": "1.4e+12", "log10_rate_constant_per_s": {"rev-vdW-DF2": [11.4, 11.5, 11.6], "r²SCAN+rVV10": [11.0, 11.2, 11.4], "optB88-vdW": [11.6, 11.7, 11.8], "RPBE": [11.6, 11.7, 11.8], "range": [0.6, 0.5, 0.4], "range_without_RPBE": [0.6, 0.5, 0.4]}}, "backward": {"rev-vdW-DF2_zero_point_change_to_the_top_eV": 0.0, "rev-vdW-DF2_prefactor_over_the_top_at_300_°C_per_s": "1.3e+12", "log10_rate_constant_per_s": {"rev-vdW-DF2": [6.0, 7.1, 7.8], "r²SCAN+rVV10": [4.5, 5.8, 6.7], "optB88-vdW": [6.3, 7.3, 8.0], "RPBE": [7.4, 8.3, 8.8], "range": [2.9, 2.5, 2.1], "range_without_RPBE": [1.8, 1.5, 1.3]}}, "from_the_gas": {"about": "Of an ideal gas that is trapped at every collision, and then either leaves or takes this step, on 15 sites a nm².", "collisions_per_site_and_s_at_10_Pa": [7800.0, 7100.0, 6500.0], "log10_chance_per_collision": {"rev-vdW-DF2": [0.0, 0.0, 0.0], "r²SCAN+rVV10": [0.0, 0.0, 0.0], "optB88-vdW": [0.0, 0.0, 0.0], "RPBE": [0.0, 0.0, 0.0], "range": [0.0, 0.0, 0.0], "range_without_RPBE": [0.0, 0.0, 0.0]}}}, "in_rev-vdW-DF2": {"apart": {"AlBr*": "Al to 7 Mo; Br to 1 Mo", "Al*": "Al to 7 Mo", "Br*": "Br to 3 Mo"}, "along_the_path": {"before": {"eV_against_the_top_on_the_structures_mesh": -0.07, "parting_Al1–Br2_Å": 2.56, "bonded": "Al to 7 Mo; Br to 1 Mo"}, "top": {"eV_against_the_top_on_the_structures_mesh": 0.0, "parting_Al1–Br2_Å": 3.22, "bonded": "Al to 7 Mo; Br to 1 Mo"}, "after": {"eV_against_the_top_on_the_structures_mesh": -0.63, "parting_Al1–Br2_Å": 4.85, "bonded": "Al to 7 Mo; Br to 3 Mo"}}, "at_the_top": {"bonds_to_the_slab_Å": {"Al1–Mo(s)": [2.62, 2.75, 2.75, 2.8, 3.02, 3.03, 3.04], "Br2–Mo(s)": [2.49]}, "bader_charge_e": -0.02, "bader_charges_e": {"Al1": 0.52, "Br2": -0.53}, "work_function_eV": {"clean": 4.27, "with_it": 4.61}, "d_band_centre_of_the_bonded_atoms_when_clean_eV": -0.17, "largest_move_of_a_slab_atom_Å": 0.2, "wavenumbers_cm-1": "25i 30 171 193 196 262", "structure_Å": "Al1 0.00 0.00 0.99; Br2 2.68 -0.57 2.67; Mo(s) 0.08 -0.01 -1.63; Mo(s) -2.46 0.48 -0.68; Mo(s) 0.88 -2.38 -0.67; Mo(s) 1.71 1.88 -0.67; Mo(s) -0.81 2.44 0.02; Mo(s) 2.63 -0.51 0.19; Mo(s) -1.65 -1.97 0.03"}}, "notes": ["No barrier was sought between the gas and its adsorbed state."], "run_times": ["a search for a fragment's poses with the learned potential PET-MAD (86 atoms): 129 s on 16 vCPUs (AMD EPYC).", "a search for a step's saddles with the learned potential PET-MAD (86 atoms): 396 s on 16 vCPUs (AMD EPYC).", "rev-vdW-DF2 search for a saddle and its ends in our DFT code, with the learned potential PET-MAD choosing the steps (86 atoms): 926 s on 16 vCPUs (Intel Xeon).", "rev-vdW-DF2 relaxation of a slab in our DFT code (84 atoms): 71 s on 16 vCPUs (Intel Xeon).", "rev-vdW-DF2 single point on a slab in our DFT code, with a search for lower electronic states, 3 runs (84 to 86 atoms): 55 to 1,160 s each on 16 vCPUs (AMD EPYC, Intel Xeon).", "r²SCAN+rVV10 single point on a slab in our DFT code, with a search for lower electronic states, 2 runs (84 to 86 atoms): 183 to 236 s each on 16 vCPUs (AMD EPYC).", "optB88-vdW single point on a slab in our DFT code, with a search for lower electronic states, 2 runs (84 to 86 atoms): 81 to 107 s each on 16 vCPUs (AMD EPYC, Intel Xeon).", "RPBE single point on a slab in our DFT code, with a search for lower electronic states, 2 runs (84 to 86 atoms): 52 to 168 s each on 16 vCPUs (AMD EPYC, Intel Xeon).", "searches for saddles and their ends with a learned potential, and not DFT (86 atoms): 17 s on one shared H100.", "rev-vdW-DF2 force constants of an adsorbate by finite differences in our DFT code (86 atoms): 314 s on 16 vCPUs (AMD EPYC)."]}